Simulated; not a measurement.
{"formula": "Ti2Pt2GaBi", "space_group": "I-42d", "property": "electric field gradients and quadrupole couplings", "method": {"name": "r²SCAN", "program": "dft", "known_error": "In our tests on 74 crystals, 83 quadrupole couplings of various elements lay typically 10% from the measured ones, and within 25% four times in five, though small ones can be far off."}, "notes": ["The gradients are for atoms at rest. Vzz is the tensor's principal value of largest size. A coupling is the size of eQVzz/h, for the isotope's tabulated quadrupole moment Q (Stone, IAEA, INDC(NDS)-0833, 2021, and for Bi arXiv:2503.19488). The gradients are calculated with harder PAW data than usual, which can change the gradients at elements other than Bi by about a tenth.", "Spin–orbit coupling is left out, which can move the gradients at and beside Pt and Bi. In our tests it moved some heavy elements' by next to nothing, and Bi's in Bi₂Se₃ by over half.", "The remaining notes are on the crystal's structure and ground state.", "In an intermetallic compound, boride, carbide or silicide of a transition metal, the gap in r²SCAN can be too wide as well as too narrow.", "With spin–orbit coupling a gap in r²SCAN is usually too narrow, so it needn't be nearer the real one than the gap without."], "caution": "Some of these results are doubtful; see the notes after them.", "structure": {"cell": {"a": 6.167, "c": 12.265}, "sites": [["Ti", "8c", 0, 0, 0.2428], ["Pt", "8d", 0.2298, 0.25, 0.125], ["Ga", "4a", 0, 0, 0], ["Bi", "4b", 0, 0, 0.5]], "relaxed_in": "r²SCAN", "starting_structure": "a calculated one from the Open Quantum Materials Database"}, "values": {"sites": {"Ti": {"Vzz_1e21_V_per_m2": 2.19, "asymmetry": 0.99, "isotope": "49Ti", "quadrupole_coupling_size_MHz": 13.1, "highest_NQR_line_MHz": 2.51}, "Pt": {"Vzz_1e21_V_per_m2": null}, "Ga": {"Vzz_1e21_V_per_m2": -1.06, "asymmetry": 0.0, "isotope": "69Ga", "quadrupole_coupling_size_MHz": 4.36, "highest_NQR_line_MHz": 2.18}, "Bi": {"Vzz_1e21_V_per_m2": 3.52, "asymmetry": 0.0, "Vzz_axis": "along c", "isotope": "209Bi", "quadrupole_coupling_size_MHz": 36.0, "highest_NQR_line_MHz": 5.99}}}, "ground_state": {"method": "r²SCAN", "program": "dft", "energy_above_hull_meV_per_atom": 0, "magnetic_order": "none"}, "notes_on_the_results": {"notes": ["In 10²¹ V/m², Vzz comes out as −19.5 (asymmetry 0.78) at Pt. That isn't given as a value, since it's what is left of large parts that cancel, on which our codes have disagreed.", "By Löwdin's projections, Bi's p orbital along the axis of Vzz holds 1.24 electrons, and the two across it 1.23 each on average. These counts move charge from anions to cations, so they compare only between sites with like neighbours, and to about 0.03 electron. In our tests an imbalance of under 0.2 electron followed the gradient poorly.", "Where the asymmetry is near 1, Vzz's sign and axis say little."]}, "run_times": {"this_property": ["r²SCAN single point with electric field gradients (12 atoms, 200 k-points, 800 eV cutoff): 66 s on 4 vCPUs (AMD EPYC).", "r²SCAN single point (12 atoms, 200 k-points): 29 s on 4 vCPUs (AMD EPYC).", "Together these used 6.3 vCPU-minutes."]}}